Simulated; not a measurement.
{"formula": "PuSBr", "space_group": "Pmmn", "property": "refractive index and optical absorption", "method": {"name": "r²SCAN+rVV10 by independent particles, moved to HSE06's gap, without excitons, local fields, phonons or spin–orbit coupling", "program": "dft", "known_error": "We have no test on magnets, and in our tests on 54 other crystals with direct gaps over 1.2 eV, it missed the refractive index measured below the gap by 3% on average."}, "notes": ["Spin–orbit coupling, which is left out, splits a partly filled f shell, and may change the gap and this spectrum markedly.", "The onsets share the error of HSE06's gap. We have no test on such magnets, and in our tests on four magnetic dioxides of actinides HSE06 missed the measured gap by 0.3 eV on average.", "The remaining notes are on the crystal's structure and ground state.", "A partly filled 5f shell has several states in r²SCAN, and a calculation can end in one that is up to 0.1 eV per atom above the lowest, with another gap and another ranking of the magnetic orders.", "r²SCAN puts the filled 5f levels of plutonium too high and the empty ones too low, so the real gap may be much wider than r²SCAN's.", "r²SCAN+rVV10 can choose the wrong magnetic order, or give one to a crystal that really has none."], "caution": "Some of these results are doubtful; see the notes after them.", "structure": {"origin_choice": 2, "cell": {"a": 4.287, "b": 5.427, "c": 7.749}, "sites": [["Pu", "2a", 0.25, 0.25, 0.1586], ["S", "2b", 0.25, 0.75, 0.0738], ["Br", "2b", 0.25, 0.75, 0.591]], "relaxed_in": "r²SCAN+rVV10", "starting_structure": "a calculated one, made by putting other elements into a structure from the Materials Project or the Crystallography Open Database and relaxing it with the learned potential PET-OMat"}, "values": {"refractive_index_at_long_wavelengths": 2.14, "electronic_permittivity": 4.57, "refractive_index_at_589_nm": 2.23, "refractive_index_at_589_nm_by_polarisation": {"along a": 2.3, "along b": 2.28, "along c": 2.11}, "birefringence_at_long_wavelengths": 0.15, "birefringence_at_589_nm": 0.194, "abbe_number": 14, "onset_of_direct_absorption_at_1_per_μm_eV": 2.85, "onset_above_band_gap_eV": 0.18, "onset_of_direct_absorption_at_10_per_μm_eV": 3.36, "direct_absorption_at_589_nm_per_μm": 0, "efficiency_of_an_ideal_solar_cell_0.5_μm_thick_by_direct_absorption_percent": 5.8}, "ground_state": {"method": "r²SCAN+rVV10", "program": "dft", "energy_above_hull_meV_per_atom": 51, "magnetic_order": "antiferromagnetic"}, "notes_on_the_results": {"notes": ["Every transition is moved up by 2.12 eV, which makes the least direct gap 2.83 eV, as in HSE06. The band gap in HSE06 is 2.66 eV, and without phonons nothing is absorbed between the two.", "The transition across r²SCAN+rVV10's least direct gap is forbidden or nearly so: its Kane energy 2|p|²/m is under 0.01 eV. No transition at that point up to 3.0 eV higher has a mean Kane energy of 1 eV.", "Some polarisation reaches 1 per μm at 2.83 eV, and at 3.03 eV all of them do, a spread of 0.19 eV. By axis, it is first reached at 2.95 eV along a, 2.83 eV along b and 3.03 eV along c.", "Up to 10 eV, the mean ε₂, smoothed by 0.1 eV, has 5 peaks, of which the lowest in energy and the most prominent are 1.8 at 3.5 eV, 4.5 at 5.2 eV, 4.7 at 7.7 eV and 5.4 at 9.0 eV.", "Sunlight (AM1.5G) offers 4.4 mA/cm² above the band gap of 2.66 eV, of which a film 500 nm thick on a mirror, with no reflection at its front, absorbs 2.7 by direct transitions. With only the radiative loss of a perfect absorber with that gap, a film's efficiency would be 5.8%. That is as uncertain as the absorption near the edge.", "The shift exceeds the gap that it corrects, so the strength of the absorption near the edge is uncertain. Where that absorption is strong, the index is uncertain too, even at long wavelengths. In a magnet one shift for all transitions is crude, and those within an ion's own shell, which colour many such crystals, are missing. Local fields would lower the index and the absorption most for light polarised perpendicular to its layers. In our tests on four layered semiconductors, that index less the one within the layers was 0.2 to 0.6 too high, so a large birefringence may be half the real one, and a small one many times too small or of the wrong sign. With Pu, spin–orbit coupling could lower the edge by anything from almost nothing to about 1.2 eV, and no value from this spectrum is corrected for that. If p, d or f levels of Pu form a band edge, spin–orbit coupling mixes them, which can brighten a weak or forbidden transition, though not one that parity forbids, and can shrink the spread between polarisations. r²SCAN+rVV10 misplaces the f levels of Pu, so the transitions from or to them are unreliable.", "The remaining notes are on the crystal's structure and ground state.", "The crystal's relaxation moved far from the starting structure.", "The ground state's moments on plutonium are the spins alone, without the orbital moments that spin–orbit coupling brings. The real moments on plutonium, and their order, may be quite different, or they may vanish.", "Against the structure on which the magnetic orders were first compared, the lowest one's relaxation strains the crystal by up to 1.2% and shifts atoms by up to 0.05 Å."]}, "run_times": {"this_property": ["HSE06 single point with band energies, 2 runs (12 atoms, 18 k-points, bands at 7 k-points, spin-polarised): 3.6 to 4.4 min each on 16 vCPUs.", "PBEsol+U single point, 2 runs (12 atoms, 12 k-points, spin-polarised): 10 to 18 s each on 4 vCPUs.", "PBEsol+U search for the lowest filling of the orbitals (12 atoms, 12 k-points, spin-polarised, light settings): 29 s on 4 vCPUs (AMD EPYC).", "r²SCAN+rVV10 single point with independent-particle optics, 2 runs (12 atoms, 112 k-points, spin-polarised): 29 s (1 k-point for the optics, 68 empty bands) and 16 min (112 empty bands, k·p interpolation between the k-points) on 16 vCPUs.", "Together these used 6.5 vCPU-hours."]}}